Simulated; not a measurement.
{"formula": "Cs4BaU3S12", "space_group": "Im-3m", "property": "orbital make-up of the electronic states", "method": {"name": "r²SCAN+rVV10, with Löwdin's projections of the states", "program": "our DFT code", "known_error": "In our tests on 61 crystals, our DFT code and VASP agreed within 0.05 eV on a centre and 1 point on a share nine times in ten, but another choice of orbitals often changes a share by 10 to 60% of itself, and typically moves a centre by 0.1 eV, or by 0.3 for an early metal's d and 0.7 for a metal's p."}, "notes": ["Our DFT code projects the states on free atoms' orbitals, made orthogonal by Löwdin's method, and our own script averages over energy, so counts and shares are approximate.", "A shell's centre is the mean energy of the middle 80% of its filled states, over all its element's atoms, and its marks are the means around their 10% and 90% points. Its count includes its share of the bonds, so a formally empty shell has one too.", "Energies are from the valence-band top, and states are counted down to −12 eV, or −17 for Cs 5p, Ba 5p, U 6d and S 3p. A shell may have gaps between its marks, so its centre is a mean and needn't be a level. Weight in a distant band can pull a mark far out, and the centre too.", "In reality the 5f states of U are much changed by spin–orbit coupling and by correlation, which are left out, so their figures are only a rough guide.", "The shares of the highest filled and the lowest empty state are means over any states that are degenerate with them. Those within 0.3 eV can differ, since a flatter band nearby can outweigh that state.", "The rest of the states lies in shells that aren't named, such as most elements' outer s, or in no orbital, as between the atoms. Most metals' empty p shells aren't projected on, so their neighbours' counts and shares take in part of that weight.", "The empty d shell of Ba is projected on for the shares, and not for the counts.", "The empty d shell of Cs isn't projected on, so the other atoms' shares take in part of that weight.", "The d shells of Ba and U are wide enough to take in part of the neighbours' states, so their weight in the filled states can be too high.", "These states are calculated without spin–orbit coupling, which would split Ba 5p and Cs 5p.", "The remaining notes are on the crystal's structure and ground state.", "The ground state's two gaps alone don't show whether spin–orbit coupling has inverted the bands.", "With spin–orbit coupling a gap in r²SCAN+rVV10 is usually too narrow, unless the bands are inverted, so it needn't be nearer the real one than the gap without."], "caution": "The crystal's structure or ground state is in some doubt; see the notes after the results.", "structure": {"cell": {"a": 10.654}, "sites": [["Cs", "8c", 0.25, 0.25, 0.25], ["Ba", "2a", 0, 0, 0], ["U", "6b", 0, 0.5, 0.5], ["S", "12d", 0.25, 0, 0.5], ["S", "12e", 0.2747, 0, 0]], "relaxed_in": "r²SCAN+rVV10", "starting_structure": "a calculated one from the Alexandria database"}, "values": {"filled_shells": {"Cs 5p": {"electrons_per_atom": 6.0, "centre_eV": -7.46, "lower_mark_eV": -7.6, "upper_mark_eV": -7.3}, "Ba 5p": {"electrons_per_atom": 5.9, "centre_eV": -12.1, "lower_mark_eV": -13.0, "upper_mark_eV": -9.7}, "U 6d": {"electrons_per_atom": 2.9, "centre_eV": null, "lower_mark_eV": null, "upper_mark_eV": -1.9}, "U 5f": {"electrons_per_atom": 2.8, "centre_eV": -1.51, "lower_mark_eV": -2.2, "upper_mark_eV": -0.8}, "S 3p": {"electrons_per_atom": 4.5, "centre_eV": -1.9, "lower_mark_eV": -3.2, "upper_mark_eV": -0.7}}, "shares_within_0.3_eV_of_the_valence_band_top_percent": {"S 3p": 93, "U 5f": 5, "the rest": 1}, "shares_within_0.3_eV_of_the_conduction_band_bottom_percent": {"U 5f": 95, "S 3p": 3, "U 6d": 1, "the rest": 1}, "shares_of_the_highest_filled_state_percent": {"S 3p": 100}, "shares_of_the_lowest_empty_state_percent": {"U 5f": 99, "the rest": 1}}, "ground_state": {"method": "r²SCAN+rVV10", "program": "our DFT code", "energy_above_hull_meV_per_atom": 63, "magnetic_order": "none"}, "notes_on_the_results": {"notes": ["Part of U 6d lies far down, among the s bands, which pull its lower mark down to −11.9 eV, and can pull its centre too, which comes out at −4.47 eV, so neither is given as a value.", "The highest energy at which Cs 5p holds most of the states is −7.33 eV, and the next band begins 3.55 eV above that. The highest energy at which Ba 5p holds most of the states is −12.73 eV, and the next band begins 0.35 eV above that.", "The remaining notes are on the crystal's structure and ground state.", "At its size, the gap in r²SCAN+rVV10 is typically 20 to 40% too narrow, by our tests, and can be under half the real one."]}, "run_times": {"this_property": ["Our DFT code, r²SCAN+rVV10 single point with density of states, 2 runs (20 atoms, 4×4×4 k-mesh, 8×8×8 k-mesh for the density of states): 37 to 47 s each on 16 vCPUs (Intel Xeon).", "Of these, the runs added for the analysis of the shells (methods run: r²SCAN+rVV10) used 13 vCPU-minutes.", "Of these, the runs added for the analysis of the band edges (methods run: r²SCAN+rVV10) used 9.9 vCPU-minutes.", "A calculation may also rest on runs that weren't added for it."]}}